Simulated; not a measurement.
{"formula": "Ca5P8", "space_group": "C2/m", "property": "self-trapping of a carrier as a small polaron", "of": {"carrier": "electron"}, "method": {"name": "r²SCAN supercell at one k-point, searched from several distortions in PBEsol, with the carrier's self-interaction avoided by taking its energy from an orbital of the distorted, neutral cell and its forces from a run with a twentieth of it", "program": "VASP 6.6.1, with our DFT code for the permittivities", "known_error": "In 34 cases in oxides and halides, of which only three were free holes, it agreed with measurement on whether a carrier traps itself."}, "notes": ["A starting distortion around a single atom was calculated for Ca, and for no other element.", "Only a few of the crystal's bonds and sites were distorted, so a trap elsewhere isn't ruled out.", "The remaining notes are on the crystal's structure and ground state.", "The gap in r²SCAN is typically 20 to 30% too narrow, by our tests."], "values": {"trapping_energy_eV": 0.0}, "structure": {"cell": {"a": 6.911, "b": 11.901, "c": 7.487, "beta": 108.2}, "sites": [["Ca", "2a", 0, 0, 0], ["Ca", "4g", 0, 0.325, 0], ["Ca", "4h", 0, 0.1654, 0.5], ["P", "4i", 0.2784, 0, 0.7422], ["P", "4i", 0.4475, 0, 0.3366], ["P", "8j", 0.2315, 0.3476, 0.7401]], "relaxed_in": "r²SCAN", "starting_structure": "a calculated one from the Materials Project"}, "ground_state": {"method": "r²SCAN", "program": "our DFT code", "energy_above_hull_meV_per_atom": 0, "magnetic_order": "none"}, "notes_on_the_results": {"notes": ["The supercell has 52 atoms, and its images lie 10.9 Å apart. In that cell, at one mean-value k-point, away from Γ, VASP relaxed five starting distortions with PBEsol, in which none bound the electron, and then the likeliest of them with r²SCAN. In r²SCAN, at that k-point, the undistorted cell's lowest empty orbital is 64% on Ca and 36% on P, counting only what lies within spheres about the atoms, which would miss much of it if it is s-like.", "No self-trapped electron was found. From the likeliest starting structure it spread too far to count as localised in both functionals, even when the forces that it exerts on the atoms were artificially increased. So the trapping energy is given as 0. A large polaron, wider than the cell, isn't ruled out."]}, "run_times": {"this_property": ["Our DFT code, r²SCAN single point (13 atoms, 32 k-points): 10 s on 4 vCPUs (AMD EPYC).", "Our DFT code, r²SCAN DFPT Γ-point phonons, permittivity and Born charges with their ground state (13 atoms, 84 k-points, further k-points of its own for the field's response): 61 s on 16 vCPUs (AMD EPYC)."]}}